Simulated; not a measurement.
{"formula": "C11H18O3", "space_group": "P2_1", "property": "relaxed structure and formation energy", "method": {"name": "r²SCAN+rVV10", "program": "dft", "known_error": "On molecular and organic crystals with hydrogen in our tests, none with a Hubbard U, it put 14 formation energies 0.1 eV per atom below their measured enthalpies, and made volumes 5% too small, on average. Its competing phases and elements may have used any of our builds. Put on one zero, their energies agreed within 0.13 meV per atom in nine of ten, but about one magnetic run in fifty ended in another state."}, "notes": ["The hull is built from a list of measured and predicted phases of these elements, in the same method. Most of those were relaxed by a learned potential and then loosely by DFT, which in a few left the potential's cell as it was.", "The formation energy leaves out zero-point energy, which matters with so much hydrogen.", "The cohesive energy is relative to free atoms, and not to free molecules.", "An organic compound can lie far above the hull and still keep, since its bonds change only over high barriers.", "The groups are judged by their atoms' distances, and leave out bonds to metals.", "A label such as C1 counts that element's sites, in the structure's order.", "The formation energy is relative to graphite, H₂ molecules and O₂ molecules.", "Our list of phases has no other structure of this formula, so none was compared.", "In a crystal of molecules, the gap in r²SCAN+rVV10 was typically 35 to 45% narrower than by G₀W₀ in our tests."], "values": {"formation_energy_eV_per_atom": -0.285, "energy_above_hull_meV_per_atom": 136, "cohesive_energy_eV_per_atom": 4.52, "band_gap_eV": 4.66, "gap_is_direct": false, "least_direct_gap_eV": 4.77, "density_g_per_cm3": 1.27, "volume_Å3_per_atom": 8.1, "magnetic_order": "none", "covalent_groups_of_non_metals_per_formula_unit": {"C11H18O3": 1}, "dimensions_of_bonding": 0, "is_polar": true, "nearest_neighbours_Å": {"H–O": 0.98, "C–H": 1.08, "C–O": 1.22}, "neighbours": {"C1, C5 and C11": "3 H at 1.09 Å and 1 C at 1.52 to 1.53 Å", "C2 and C7": "1 H at 1.09 to 1.10 Å, 1 O at 1.41 to 1.46 Å and 2 C at 1.52 to 1.53 Å", "C3, C4 and C8": "1 H at 1.10 Å and 3 C at 1.50 to 1.55 Å", "C6": "2 O at 1.22 and 1.33 Å (120° apart) and 1 C at 1.50 Å", "C9": "2 H at 1.08 Å (116° apart) and 1 C at 1.33 Å", "C10": "1 H at 1.09 Å and 2 C at 1.33 and 1.50 Å (C–C–C 127°)", "H1, H2, H3, H4, H5, H6, H7, H9, H10, H11, H12, H13, H14, H15, H16, H17 and H18": "1 C at 1.08 to 1.10 Å", "H8": "1 O at 0.98 Å, facing 1 O at 1.88 Å (O–H···O 168°)", "O1": "1 H at 0.98 Å and 1 C at 1.41 Å", "O2": "2 C at 1.33 and 1.46 Å (111° apart)", "O3": "1 C at 1.22 Å"}, "lowest_mixture_of_other_formulas": [{"formula": "CH4", "space_group": "I-43m", "share_of_atoms": 0.469, "formation_energy_eV_per_atom": -0.258, "structure_is_from": "the Materials Project"}, {"formula": "H2O", "space_group": "R-3", "share_of_atoms": 0.281, "formation_energy_eV_per_atom": -1.067, "structure_is_from": "the Materials Project"}, {"formula": "C", "share_of_atoms": 0.25}], "energy_above_that_mixture_meV_per_atom": 136}, "structure": {"cell": {"a": 7.527, "b": 6.415, "c": 10.759, "beta": 93.26}, "sites": [["C", "2a", 0.0131, 0.0153, 0.367], ["C", "2a", 0.1837, 0.1998, 0.13], ["C", "2a", 0.2065, 1, 0.3332], ["C", "2a", 0.2342, 0.2484, 0.9137], ["C", "2a", 0.2385, 0.3983, 0.3278], ["C", "2a", 0.2401, 0.0222, 0.9499], ["C", "2a", 0.2588, 0.3578, 0.0404], ["C", "2a", 0.2698, 0.1928, 0.2609], ["C", "2a", 0.2938, 0.9327, 0.5603], ["C", "2a", 0.334, 0.9562, 0.4424], ["C", "2a", 0.3656, 0.3087, 0.8181], ["H", "2a", -0.0043, 0.1282, 0.4411], ["H", "2a", 0.035, 0.3649, 0.6012], ["H", "2a", 0.0734, 0.5635, 0.7127], ["H", "2a", 0.0396, 0.2221, 0.1311], ["H", "2a", 0.0976, 0.4406, 0.3217], ["H", "2a", 0.0963, 0.2765, 0.8782], ["H", "2a", 0.1588, 0.9461, 0.5892], ["H", "2a", 0.2187, 0.65, -0.0059], ["H", "2a", 0.2179, 0.8674, 0.2697], ["H", "2a", 0.2823, 0.3867, 0.426], ["H", "2a", 0.311, 0.5257, 0.2866], ["H", "2a", 0.3383, 0.2261, 0.7306], ["H", "2a", 0.3564, 0.4758, 0.7996], ["H", "2a", 0.4021, 0.3782, 0.0642], ["H", "2a", 0.3948, 0.8971, 0.6328], ["H", "2a", 0.4133, 0.1741, 0.2512], ["H", "2a", 0.4726, 0.9403, 0.4195], ["H", "2a", 0.502, 0.274, 0.8522], ["O", "2a", 0.1674, 0.5478, 0.049], ["O", "2a", 0.2131, 0.9994, 0.0706], ["O", "2a", 0.2672, 0.8704, 0.8858]], "relaxed_in": "r²SCAN+rVV10", "before_relaxation": {"source": "a measured one from the Crystallography Open Database", "space_group": "P2_1", "cell": {"a": 7.726, "b": 6.48, "c": 11.06, "beta": 92.56}, "sites": [["C", "2a", 0.0231, 0, 0.3622], ["C", "2a", 0.1847, 0.1938, 0.1331], ["C", "2a", 0.2135, 0.9965, 0.3322], ["C", "2a", 0.2329, 0.2407, 0.9229], ["C", "2a", 0.2329, 0.3925, 0.3243], ["C", "2a", 0.2453, 0.0165, 0.9572], ["C", "2a", 0.2533, 0.3476, 0.0446], ["C", "2a", 0.2674, 0.1882, 0.2598], ["C", "2a", 0.295, 0.9419, 0.5523], ["C", "2a", 0.3345, 0.9665, 0.4405], ["C", "2a", 0.3607, 0.3038, 0.827], ["H", "2a", 0.0033, 0.1112, 0.4201], ["H", "2a", 0.0082, 0.3674, 0.6021], ["H", "2a", 0.0484, 0.5235, 0.7119], ["H", "2a", 0.0569, 0.2137, 0.1382], ["H", "2a", 0.108, 0.4196, 0.3218], ["H", "2a", 0.1128, 0.2675, 0.8891], ["H", "2a", 0.177, 0.9417, 0.573], ["H", "2a", 0.2032, 0.6237, 0.0082], ["H", "2a", 0.2292, 0.8745, 0.2784], ["H", "2a", 0.2765, 0.3836, 0.4087], ["H", "2a", 0.2922, 0.5048, 0.2836], ["H", "2a", 0.3323, 0.23, 0.7513], ["H", "2a", 0.3523, 0.4529, 0.8128], ["H", "2a", 0.379, 0.3737, 0.0645], ["H", "2a", 0.3841, 0.9242, 0.6134], ["H", "2a", 0.3954, 0.1787, 0.2512], ["H", "2a", 0.4546, 0.9654, 0.4255], ["H", "2a", 0.4789, 0.2689, 0.8557], ["O", "2a", 0.1599, 0.5345, 0.0529], ["O", "2a", 0.2173, 0.9945, 0.0763], ["O", "2a", 0.2731, 0.8682, 0.8959]]}}, "measured": ["Measured at 173 K: a = 7.726 Å, b = 6.480 Å, c = 11.060 Å and β = 92.56° (Gille et al., Acta Crystallographica E, 2009; COD 2224265). The relaxed volume is 6.2% smaller. In the measured cell, the relaxed fractional coordinates put every atom but H within 0.13 Å of its measured place, and every H within 0.31 Å. A measured place of H is often rough, above all where it was found with X-rays, which hardly see H and put it too near the atom that it is bonded to."], "notes_on_the_results": {"notes": ["DFT reaches this structure both by itself and after a learned potential has taken the relaxation's first steps. No distortion of lower symmetry was looked for, except any that an order of spins or orbitals brings, so the crystal may be unstable against one.", "Its volume ends 6% smaller than in the measured structure from which it began. The calculation leaves out thermal and zero-point expansion.", "The strongest bonds, judged by their lengths, form separate C₁₁H₁₈O₃ groups, and the shortest contact between those is H–O at 1.88 Å. Between atoms other than H it is O–O at 2.84 Å.", "No moments survive from a start with parallel spins.", "The band gap is indirect, from the zone-boundary point k = (0, 0, 0.5) to the zone-boundary point k = (0.5, 0, 0). The least direct gap lies at the zone-boundary point k = (0.5, 0, −0.5). Here k is in the reciprocal axes of the conventional cell."]}, "run_times": {"relaxation_and_ground_state": ["The learned potential PET-MAD, first guess at the structure, which DFT may not use (64 atoms): 46 s on 4 vCPUs (Intel Xeon).", "r²SCAN+rVV10 single point, 2 runs (64 atoms, 18 k-points, spin-polarised): 12 to 29 s each on 16 vCPUs (Intel Xeon).", "r²SCAN+rVV10 relaxation, 4 runs (64 atoms): from 16 s (18 k-points, 2 steps) to 75 s (18 k-points, 13 steps) on 16 vCPUs (Intel Xeon), summing to 3.2 min.", "r²SCAN+rVV10 single point with band energies, 2 runs (64 atoms, 18 k-points): 18 s (bands at 73 k-points) and 24 s (bands at 35 k-points) on 16 vCPUs.", "Together these used 76 vCPU-minutes."]}}